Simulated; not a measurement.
{"formula": "Zr6C2O3N", "space_group": "C2/m", "property": "electric field gradients and quadrupole couplings", "method": {"name": "r²SCAN", "program": "dft", "known_error": "In our tests on 74 crystals, 83 quadrupole couplings of various elements lay typically 10% from the measured ones, and within 25% four times in five, though small ones can be far off."}, "notes": ["The gradients are for atoms at rest. Vzz is the tensor's principal value of largest size. A coupling is the size of eQVzz/h, for the isotope's tabulated quadrupole moment Q (Stone, IAEA, INDC(NDS)-0833, 2021). A site's number counts its element's sites in the structure's order."], "values": {"sites": {"Zr1": {"Vzz_1e21_V_per_m2": 3.88, "asymmetry": 0.73, "isotope": "91Zr", "quadrupole_coupling_size_MHz": 16.5, "highest_NQR_line_MHz": 4.57}, "Zr2": {"Vzz_1e21_V_per_m2": 3.76, "asymmetry": 0.72, "isotope": "91Zr", "quadrupole_coupling_size_MHz": 16.0, "highest_NQR_line_MHz": 4.43}, "C": {"Vzz_1e21_V_per_m2": 0.44, "asymmetry": 0.01}, "O1": {"Vzz_1e21_V_per_m2": -0.86, "asymmetry": 0.75, "isotope": "17O", "quadrupole_coupling_size_MHz": 0.533, "highest_NQR_line_MHz": 0.147}, "O2": {"Vzz_1e21_V_per_m2": -0.85, "asymmetry": 0.35, "isotope": "17O", "quadrupole_coupling_size_MHz": 0.524, "highest_NQR_line_MHz": 0.154}, "N": {"Vzz_1e21_V_per_m2": 1.05, "asymmetry": 0.01, "Vzz_axis": "at 58° to its shortest bond (to Zr)", "isotope": "14N", "quadrupole_coupling_size_MHz": 0.519, "highest_NQR_line_MHz": 0.39}}}, "structure": {"cell": {"a": 5.663, "b": 9.807, "c": 5.715, "beta": 109.3}, "sites": [["Zr", "4i", 0.241, 0, 0.2286], ["Zr", "8j", 0.2443, 0.3321, 0.2294], ["C", "4g", 0, 0.1666, 0], ["O", "2c", 0, 0, 0.5], ["O", "4h", 0, 0.332, 0.5], ["N", "2b", 0, 0.5, 0]], "relaxed_in": "r²SCAN", "starting_structure": "a calculated one from the Alexandria database"}, "ground_state": {"method": "r²SCAN", "program": "dft", "energy_above_hull_meV_per_atom": 66, "magnetic_order": "none"}, "notes_on_the_results": {"notes": ["By Löwdin's projections, N's p orbital along the axis of Vzz holds 1.40 electrons, and the two across it 1.41 each on average. These counts move charge from anions to cations, so they compare only between sites with like neighbours, and to about 0.03 electron. In our tests an imbalance of under 0.2 electron followed the gradient poorly.", "At Zr1, Zr2, C, O1 and O2, a coarser mesh of k-points may change the gradient by up to a quarter, or by 0.04 × 10²¹ V/m² where it is small."]}, "run_times": {"this_property": ["r²SCAN single point with electric field gradients, 2 runs (12 atoms): 10 s (576 k-points) and 15 s (11×11×11 k-mesh) on 16 vCPUs (AMD EPYC).", "r²SCAN single point (12 atoms, 576 k-points): 15 s on 16 vCPUs (AMD EPYC).", "Together these used 11 vCPU-minutes."]}}